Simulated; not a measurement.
{"formula": "Ba2ErRuO6", "space_group": "Fm-3m", "property": "infrared spectrum", "method": {"name": "r²SCAN, from the harmonic vibrations at Γ and the Born charges, with those charges from Berry phases, and with the electronic permittivity in HSE06", "program": "our DFT code", "known_error": "In our tests of r²SCAN on 200 measured infrared and Raman lines of 41 crystals, half of the frequencies were within 1.6% and nine in ten within 7%, soft ones worst, but no intensity was compared with a measurement; none of those tests used our PAW files with 4f in the core or was on a magnet."}, "notes": ["In our tests HSE06's electronic permittivity was 5% below the measured one in MnO, and 7 to 25% below PBEsol+U's in four oxides.", "By symmetry, the optical modes are A1g + Eg + 2T2g, seen in Raman spectra alone; 4T1u, seen in infrared spectra alone; and T1g + T2u, seen in neither.", "Only a few kinds of bond are examined in naming a mode's motion, so it may also stretch others.", "The magnetic order has less symmetry than the atoms, and the modes are averaged over its domains, so any splitting that it causes is left out.", "The lines are at their harmonic, transverse frequencies. Stability away from Γ wasn't calculated. Intensities are areas, averaged over directions and for a mole of the formula as it's written. A relative one has the largest as 100, and is null where symmetry forbids the line. Only the main shares of the kinetic energy are given.", "The remaining notes are on the crystal's structure and ground state.", "Er is calculated as trivalent, with its 4f electrons held in the core, so their moment and levels are left out. Its PAW file is pslibrary's, regenerated with an added f projector that was set by agreement with VASP.", "r²SCAN can choose the wrong magnetic order, or give one to a crystal that really has none."], "caution": "The crystal's structure or ground state is in some doubt; see the notes after the results.", "values": {"infrared_active_lines": 4, "strongest_line_cm-1": 536, "its_intensity_km_per_mol": 6604, "total_intensity_km_per_mol": 12705, "highest_polar_longitudinal_frequency_cm-1": 718, "lines": [{"frequency_cm-1": 86, "symmetry": "T1g", "relative_intensity": null, "raman_active": false, "kinetic_energy": "O 100%", "motion": "turns RuO₆ groups"}, {"frequency_cm-1": 107, "symmetry": "T2g", "relative_intensity": null, "raman_active": true, "kinetic_energy": "Ba 100%"}, {"frequency_cm-1": 114, "symmetry": "T1u", "relative_intensity": 9, "raman_active": false, "kinetic_energy": "Ba 57%, Er 19%"}, {"frequency_cm-1": 192, "symmetry": "T1u", "relative_intensity": 43, "raman_active": false, "kinetic_energy": "Er 53%, O 35%"}, {"frequency_cm-1": 262, "symmetry": "T2u", "relative_intensity": null, "raman_active": false, "kinetic_energy": "O 100%", "motion": "bends RuO₆ groups"}, {"frequency_cm-1": 350, "symmetry": "T1u", "relative_intensity": 41, "raman_active": false, "kinetic_energy": "Ru 54%, O 44%", "motion": "bends RuO₆ groups"}, {"frequency_cm-1": 370, "symmetry": "T2g", "relative_intensity": null, "raman_active": true, "kinetic_energy": "O 100%", "motion": "bends RuO₆ groups"}, {"frequency_cm-1": 536, "symmetry": "T1u", "relative_intensity": 100, "raman_active": false, "kinetic_energy": "O 93%", "motion": "stretches Ru–O antisymmetrically"}, {"frequency_cm-1": 564, "symmetry": "Eg", "relative_intensity": null, "raman_active": true, "kinetic_energy": "O 100%", "motion": "stretches Ru–O antisymmetrically"}, {"frequency_cm-1": 775, "symmetry": "A1g", "relative_intensity": null, "raman_active": true, "kinetic_energy": "O 100%", "motion": "stretches Ru–O symmetrically"}]}, "structure": {"cell": {"a": 8.313}, "sites": [["Ba", "8c", 0.25, 0.25, 0.25], ["Er", "4a", 0, 0, 0], ["Ru", "4b", 0.5, 0.5, 0.5], ["O", "24e", 0.2645, 0, 0]], "relaxed_in": "r²SCAN", "starting_structure": "a calculated one from the Materials Project"}, "ground_state": {"method": "r²SCAN", "program": "our DFT code", "energy_above_hull_meV_per_atom": 0, "magnetic_order_without_4f_moments": "antiferromagnetic"}, "notes_on_the_results": {"notes": ["The Born charges, as means over directions and each element's atoms, are 2.73 for Ba, 5.51 for Er, 5.90 for Ru and −2.81 for O. A line's dipole needn't follow from the mean Born charges, since their principal values run from −4.80 to −1.82 for O. A flat surface's strongest phonon polariton, at which the permittivity is −1, lies at 686 cm⁻¹.", "The remaining notes are on the crystal's structure and ground state.", "Without a U, the gap in r²SCAN of a compound with moments on an open d shell can be several times too narrow.", "The ground state leaves out spin–orbit coupling, which is strong on Ru, and can change or remove the moments, and with them the order and any gap."]}, "run_times": {"this_property": ["Our DFT code, r²SCAN finite-difference Γ-point phonons with their ground state (20 atoms, 96 k-points, spin-polarised): 7.7 min on 16 vCPUs (AMD EPYC).", "Our DFT code, r²SCAN single point with Berry-phase polarisation, 13 runs (20 atoms, 245 k-points, spin-polarised): 13 to 68 s each on 16 vCPUs (AMD EPYC), summing to 6.4 min.", "Our DFT code, HSE06 single point (20 atoms, 36 k-points, spin-polarised): 3.1 min on 16 vCPUs (AMD EPYC).", "Our DFT code, HSE06 DFPT permittivity and Born charges with their ground state (20 atoms, 36 k-points, 144-point k-mesh for the field's response in a reduced basis, 2×2×2 k-mesh for the exact exchange in that response, spin-polarised): 71 min on 32 vCPUs (AMD EPYC).", "Together these used 42 vCPU-hours."]}}